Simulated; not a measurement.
{"formula": "Sc6SnSe4", "space_group": "Cmcm", "property": "magnetic ground state among collinear orders", "method": {"name": "r²SCAN", "program": "dft", "known_error": "On metals with no moment on V to Ni or in an f shell in our tests, it told rightly whether a magnet has a net moment or is an antiferromagnet in 4 of 7, gave moments to 7 of 18 that have no magnetic order, and made weak magnets' moments several times too large. Its competing phases and elements may have used any of our builds. Put on one zero, their energies agreed within 0.13 meV per atom in nine of ten, but about one magnetic run in fifty ended in another state."}, "notes": ["The moments are spins alone, and a site's is that within a sphere whose radius is about 0.4 of its atom's shortest bond.", "A label such as Sc2 counts that element's sites, in the structure's order.", "The values with spin–orbit coupling rest on a further run, with no atom moved and the spins started along c. All the others leave it out."], "caution": "Some of these results are doubtful; see the notes after them.", "values": {"magnetic_order": "antiferromagnetic", "kind_of_order_is_decided_in_this_method": false, "net_moment_μB_per_formula_unit": 0.0, "site_moments_μB": {"Sc2": [0.08, -0.08], "Sc3": [0.18, -0.18], "Sc4": [0.07, -0.07]}, "with_spin_orbit": {"sizes_of_spin_moments_μB": {"Sc": {"from": 0.0, "to": 0.19}}}, "without_it_on_the_same_k_points": {"sizes_of_spin_moments_μB": {"Sc": {"from": 0.0, "to": 0.19}}}, "list_of_orders": [{"order": "the ground state's order (spins opposed in all of the Sc3–Sc3 pairs at 3.88 Å and none at 7.15 Å)", "energy_meV_per_magnetic_atom": -1.2}, {"order": "parallel spins", "energy_meV_per_magnetic_atom": 0}, {"order": "spins opposed in all of the Sc3–Sc3 pairs at 3.88 Å and all at 7.15 Å", "energy_meV_per_magnetic_atom": 1.0}, {"order": "spins opposed in all of the Sc3–Sc4 pairs at 3.79 Å, none of the Sc3–Sc3 pairs at 3.88 Å, all of the Sc3–Sc4 pairs at 5.43 Å, all at 5.70 Å and none of the Sc3–Sc3 pairs at 7.15 Å", "energy_meV_per_magnetic_atom": 1.7}]}, "structure": {"cell": {"a": 3.877, "b": 12.606, "c": 19.411}, "sites": [["Sc", "4a", 0, 0, 0], ["Sc", "4c", 0, 0.158, 0.25], ["Sc", "8f", 0, 0.2626, 0.6013], ["Sc", "8f", 0, 0.4534, 0.1647], ["Sn", "4c", 0, 0.8309, 0.25], ["Se", "8f", 0, 0.0897, 0.1231], ["Se", "8f", 0, 0.3587, 0.0388]], "relaxed_in": "r²SCAN", "starting_structure": "a calculated one from the Alexandria database"}, "ground_state": {"method": "r²SCAN", "program": "dft", "energy_above_hull_meV_per_atom": 40}, "notes_on_the_results": {"notes": ["By their coarse meshes of k-points, the list's energies can be several meV off.", "The magnetic order is undecided, since the lowest states are too close to rank with confidence. One of them has a net moment of 1.6 μB per formula unit, and the values are for another. Spins are opposed in all of the Sc3–Sc3 pairs at 3.88 Å and in half at 4.40 Å. The spins form (110) layers 1.8 to 1.9 Å apart, two up and two down. DFT often gives a metal weak moments that the real one lacks, so this one's may not be real.", "This is the lowest state found from 61 collinear starts. The list's distances and energies, per magnetic atom, are from rougher runs with fewer k-points, on the structure relaxed from parallel spins. With the two compared states relaxed and with the full k-points, this state lies 2.5 meV per magnetic atom below parallel spins. The list leaves out further states, from +1.6 up. The atoms that count as magnetic here are 1/3 of the Sc.", "In its magnetic order, a distortion shifts atoms by up to 0.02 Å, which is averaged out in the structure that is given."]}}